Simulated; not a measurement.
{"material": "amorphous BeSiO₃ on SiGe", "family": "amorphous insulators on silicon, germanium and other cubic channels", "design": {"channel": "SiGe", "host": "Be", "guest": "Si", "share": 0.5, "nitrogen": 0}, "what": "one periodic stack of amorphous BeSiO₃ and SiGe(001), with two interfaces", "formula": "Be30Ge44O106Si74", "method": "A stack is periodic, with two abrupt interfaces on SiGe(001), and has no native oxide, interlayer, hydrogen or fixed charge. The insulator has just enough extra anions to take the electrons of the faces' cut bonds. The channel is an unstrained, ordered cell of eight atoms, and not a random alloy. The insulator was melted and quenched between the faces by the learned potential PET-MAD, with every mass set to 25 u, under restraints that keep the channel whole, its back bonds free of anions, the anions apart and the film unpolarised. Then r²SCAN relaxed it for up to about eight steps at one k-point, with the channel's inner planes held, and lined up the two sides by the potentials at their atoms. The insulator's edges are medians over 6 cells of the glass alone, which PET-MAD quenched and r²SCAN relaxed. They are from PBE0 with 1/ε∞ of exact exchange, in one snapshot of PET-MAD's zero-point and 300 K vibrations. The channel's edges are HSE06's at r²SCAN's lattice, with the valence edge raised as spin–orbit coupling raises r²SCAN's. The code is our DFT code, but for the channel's lattice and spin–orbit shift and the glass's ε∞, which are VASP's.", "check_against_measurements": {"summary": "This method failed its check, against internal photoemission from one group on 12 channels and photoemission from seven groups on silicon. Between channels, a change in the insulator's conduction edge over the channel's valence edge was 0.68 eV off (root mean square), where 0.5 was allowed and predicting no change gives 0.70. A change of insulator was 0.69 eV off for electrons, against 0.64, and 0.87 for holes, against 0.92. Without silica, both were about twice as far off as predicting no change. Against internal photoemission, the conduction edges of insulators other than silica lay 0.5 eV too low on silicon, on average, and 0.5 eV too high on germanium. Barriers for holes were 0.7 eV too high on average, and Al₂O₃'s and HfO₂'s on silicon 0.9 to 2.3 eV too high. Nine of the alloy channels weren't compared, SiGe among them. The channel's gap, which the barrier for electrons subtracts, is unchecked, as are the density, the permittivity and the bonds.", "properties": {}}, "caveats": ["The potential feels no long-range field, and it sets where the ions near the interface end up, and so the interface's dipole. Melting eight pairs again in r²SCAN moved their mean barriers by up to 0.7 eV, and the standard errors leave that out.", "A stack has a gap if r²SCAN gives it over 0.3 eV at its one k-point. The others are averaged in, and the mean is unsound if they are the majority.", "By our own rule, a cell is partly crystallised if its cations' strongest Bragg peak is over half a perfect crystal's. Glassy ones have 0.15 to 0.4 of it, and some lie between.", "The hybrid's gaps of these glasses can miss those of real films by about 2 eV either way. Silica's is 9.9 eV against a measured 8.9 (Afanas'ev and Stesmans, 2000)."], "this_stack": {"electron_barrier_ev": 3.0, "hole_barrier_ev": 5.102, "r2scan_gap_at_one_k_point_ev": 0.746}, "mean_of_all_stacks": {"electron_barrier_ev": 3.663, "hole_barrier_ev": 4.439, "percent_with_a_gap": 90.0}, "partly_crystallised": false, "strongest_bragg_peak_of_the_cations": 0.15, "mean_atom_of_the_channel_faces": {"bonds_to_insulator_anions": 2.125, "bonds_to_insulator_cations": 0.062, "bonds_along_the_face": 0.0, "share_with_under_four_bonds": 0.0}, "largest_force_left_ev_angstrom": 0.107, "quench_ps": 14.7, "structure_from_learned_potential": {"lattice_angstrom": [[11.106, 0.0, 0.0], [0.0, 11.106, 0.0], [0.0, 0.0, 32.039]], "sites_fractional": [["Si", 0.0257, 0.0178, 0.4329], ["Ge", 0.2302, 0.2254, 0.427], ["Si", 0.0518, 0.5352, 0.4505], ["Ge", 0.2422, 0.7544, 0.4317], ["Si", 0.5354, 0.001, 0.4572], ["Ge", 0.7344, 0.2123, 0.4398], ["Si", 0.5475, 0.5193, 0.4334], ["Ge", 0.7522, 0.7338, 0.4243], ["Si", 0.1107, 0.3864, 0.3934], ["Ge", 0.3967, 0.1084, 0.3934], ["Si", 0.1255, 0.8856, 0.3869], ["Ge", 0.3902, 0.6209, 0.3934], ["Si", 0.6282, 0.3645, 0.3924], ["Ge", 0.8856, 0.1254, 0.3915], ["Si", 0.6149, 0.8848, 0.3938], ["Ge", 0.9026, 0.6105, 0.3891], ["Si", 0.0027, 0.2551, 0.3476], ["Ge", 0.2552, 0.0074, 0.3461], ["Si", 0.0057, 0.7515, 0.346], ["Ge", 0.2476, 0.5013, 0.3493], ["Si", 0.5022, 0.248, 0.348], ["Ge", 0.7469, 0.0018, 0.349], ["Si", 0.5047, 0.7533, 0.3482], ["Ge", 0.7519, 0.4974, 0.3481], ["Si", 0.1223, 0.125, 0.3033], ["Ge", 0.3778, 0.375, 0.3033], ["Si", 0.1223, 0.625, 0.3033], ["Ge", 0.3778, 0.875, 0.3033], ["Si", 0.6223, 0.125, 0.3033], ["Ge", 0.8778, 0.375, 0.3033], ["Si", 0.6223, 0.625, 0.3033], ["Ge", 0.8778, 0.875, 0.3033], ["Si", 0.0027, 0.0, 0.26], ["Ge", 0.2472, 0.25, 0.26], ["Si", 0.0027, 0.5, 0.26], ["Ge", 0.2472, 0.75, 0.26], ["Si", 0.5027, 0.0, 0.26], ["Ge", 0.7472, 0.25, 0.26], ["Si", 0.5027, 0.5, 0.26], ["Ge", 0.7472, 0.75, 0.26], ["Si", 0.1223, 0.375, 0.2167], ["Ge", 0.3778, 0.125, 0.2167], ["Si", 0.1223, 0.875, 0.2167], ["Ge", 0.3778, 0.625, 0.2167], ["Si", 0.6223, 0.375, 0.2167], ["Ge", 0.8778, 0.125, 0.2167], ["Si", 0.6223, 0.875, 0.2167], ["Ge", 0.8778, 0.625, 0.2167], ["Si", 0.0027, 0.25, 0.1733], ["Ge", 0.2472, 0.0, 0.1733], ["Si", 0.0027, 0.75, 0.1733], ["Ge", 0.2472, 0.5, 0.1733], ["Si", 0.5027, 0.25, 0.1733], ["Ge", 0.7472, 0.0, 0.1733], ["Si", 0.5027, 0.75, 0.1733], ["Ge", 0.7472, 0.5, 0.1733], ["Si", 0.1223, 0.125, 0.13], ["Ge", 0.3778, 0.375, 0.13], ["Si", 0.1223, 0.625, 0.13], ["Ge", 0.3778, 0.875, 0.13], ["Si", 0.6223, 0.125, 0.13], ["Ge", 0.8778, 0.375, 0.13], ["Si", 0.6223, 0.625, 0.13], ["Ge", 0.8778, 0.875, 0.13], ["Si", 0.0036, 0.0031, 0.0854], ["Ge", 0.2434, 0.2506, 0.0854], ["Si", 0.0069, 0.4972, 0.0873], ["Ge", 0.2465, 0.7489, 0.0871], ["Si", 0.5043, 0.0046, 0.0866], ["Ge", 0.7504, 0.2455, 0.0838], ["Si", 0.5073, 0.5005, 0.088], ["Ge", 0.7446, 0.7507, 0.0875], ["Si", 0.1181, 0.3744, 0.0398], ["Ge", 0.3861, 0.137, 0.0436], ["Si", 0.1192, 0.8705, 0.0437], ["Ge", 0.3863, 0.6281, 0.0466], ["Si", 0.6235, 0.3793, 0.0438], ["Ge", 0.8941, 0.1332, 0.0373], ["Si", 0.6322, 0.8865, 0.044], ["Ge", 0.8775, 0.6215, 0.0489], ["Si", 0.9819, 0.2848, 0.9882], ["Ge", 0.263, 0.994, 0.0052], ["Si", 0.978, 0.7519, 0.0046], ["Ge", 0.2738, 0.4861, 0.0043], ["Si", 0.4845, 0.2824, 0.0002], ["Ge", 0.7874, 0.9783, 0.9974], ["Si", 0.4881, 0.7791, 0.0079], ["Ge", 0.7686, 0.4919, 0.0023], ["O", 0.1159, 0.0159, 0.6518], ["Si", 0.8327, 0.8781, 0.6491], ["O", 0.3389, 0.4884, 0.5295], ["O", 0.706, 0.1333, 0.5693], ["Be", 0.1655, 0.3886, 0.8288], ["Be", 0.1614, 0.9196, 0.9245], ["O", 0.3914, 0.8106, 0.9077], ["O", 0.802, 0.7438, 0.7467], ["Be", 0.5582, 0.2638, 0.6693], ["O", 0.7662, 0.2622, 0.4926], ["O", 0.5564, 0.4475, 0.5622], ["O", 0.0227, 0.6623, 0.9669], ["O", 0.4961, 0.6994, 0.8143], ["O", 0.5584, 0.2244, 0.9629], ["Si", 0.7031, 0.4811, 0.5658], ["O", 0.1776, 0.6363, 0.5506], ["O", 0.9386, 0.8008, 0.8129], ["Si", 0.4711, 0.3339, 0.5815], ["O", 0.1623, 0.8943, 0.8769], ["O", 0.4185, 0.8334, 0.6429], ["O", 0.8889, 0.8556, 0.9878], ["O", 0.2552, 0.0741, 0.5334], ["Si", 0.219, 0.1117, 0.6447], ["Be", 0.5629, 0.4008, 0.8704], ["Be", 0.6594, 0.0354, 0.665], ["O", 0.6231, 0.5002, 0.8338], ["Si", 0.4071, 0.687, 0.6431], ["O", 0.6153, 0.8882, 0.9051], ["Be", 0.1834, 0.6006, 0.6031], ["O", 0.1729, 0.6352, 0.7501], ["O", 0.7443, 0.5728, 0.5295], ["Be", 0.7077, 0.4395, 0.7037], ["O", 0.8763, 0.2417, 0.8819], ["Si", 0.1498, 0.0189, 0.8486], ["Si", 0.7932, 0.2346, 0.5405], ["O", 0.7277, 0.5779, 0.9601], ["Si", 0.3538, 0.1585, 0.5138], ["O", 0.1664, 0.3484, 0.5507], ["O", 0.8444, 0.8453, 0.8883], ["O", 0.0659, 0.0969, 0.8798], ["O", 0.1456, 0.4651, 0.6219], ["O", 0.7815, 0.3586, 0.566], ["O", 0.3555, 0.7806, 0.7502], ["Be", 0.5097, 0.3278, 0.7283], ["Si", 0.3885, 0.789, 0.7994], ["Si", 0.7997, 0.605, 0.7372], ["O", 0.6477, 0.6223, 0.4412], ["O", 0.1274, 0.1149, 0.4487], ["O", 0.4592, 0.1766, 0.8093], ["O", 0.2455, 0.1845, 0.6886], ["O", 0.1929, 0.7998, 0.9492], ["O", 0.6617, 0.0746, 0.4565], ["O", 0.7024, 0.5072, 0.755], ["Be", 0.8642, 0.8869, 0.4948], ["O", 0.2343, 0.5582, 0.9568], ["O", 0.6391, 0.2654, 0.8819], ["Be", 0.8901, 0.8234, 0.7702], ["O", 0.2771, 0.0809, 0.8409], ["O", 0.9283, 0.33, 0.7694], ["O", 0.9312, 0.5432, 0.7418], ["Si", 0.689, 0.6376, 0.6447], ["Be", 0.3253, 0.8617, 0.9458], ["O", 0.164, 0.8059, 0.6935], ["O", 0.9289, 0.9453, 0.7468], ["O", 0.9613, 0.8322, 0.6659], ["O", 0.472, 0.2099, 0.7061], ["O", 0.4364, 0.238, 0.5457], ["O", 0.8048, 0.9285, 0.5343], ["Si", 0.2073, 0.3489, 0.599], ["Be", 0.6328, 0.5509, 0.9285], ["O", 0.2673, 0.3354, 0.8006], ["O", 0.2989, 0.8554, 0.5014], ["Be", 0.4656, 0.5383, 0.5157], ["O", 0.1275, 0.527, 0.8236], ["O", 0.9228, 0.6213, 0.8665], ["O", 0.5795, 0.6557, 0.8922], ["O", 0.5444, 0.6386, 0.645], ["Be", 0.3536, 0.1477, 0.7183], ["Be", 0.1905, 0.6219, 0.7987], ["O", 0.8171, 0.7546, 0.4798], ["O", 0.7964, 0.147, 0.7353], ["O", 0.2889, 0.2747, 0.4857], ["Si", 0.6073, 0.6435, 0.8407], ["O", 0.3426, 0.0522, 0.6254], ["Si", 0.4074, 0.3165, 0.8114], ["Be", 0.0879, 0.4626, 0.6672], ["Be", 0.0536, 0.7158, 0.6591], ["Si", 0.372, 0.0623, 0.8018], ["O", 0.2459, 0.0038, 0.9492], ["O", 0.9343, 0.5413, 0.4819], ["O", 0.4393, 0.6828, 0.5293], ["O", 0.7462, 0.5849, 0.6878], ["O", 0.0675, 0.1332, 0.736], ["O", 0.2643, 0.7317, 0.8218], ["O", 0.5415, 0.7306, 0.964], ["Be", 0.206, 0.7638, 0.8647], ["O", 0.3357, 0.6461, 0.6851], ["O", 0.5012, 0.3783, 0.7737], ["O", 0.3506, 0.3758, 0.605], ["Si", 0.7478, 0.9495, 0.9001], ["Be", 0.3193, 0.6232, 0.5525], ["Si", 0.2573, 0.7221, 0.7188], ["O", 0.11, 0.8766, 0.5508], ["O", 0.1425, 0.6577, 0.8896], ["Si", 0.8256, 0.0314, 0.5666], ["Si", 0.7504, 0.1981, 0.8605], ["O", 0.9084, 0.1465, 0.5503], ["O", 0.7587, 0.9549, 0.686], ["O", 0.3295, 0.6334, 0.6043], ["Be", 0.0548, 0.586, 0.7276], ["O", 0.4465, 0.9034, 0.5656], ["O", 0.3758, 0.3729, 0.9871], ["Si", 0.8631, 0.7437, 0.8506], ["O", 0.6864, 0.1704, 0.6628], ["Be", 0.0499, 0.5801, 0.8592], ["O", 0.7258, 0.7201, 0.8328], ["Be", 0.2113, 0.9429, 0.5277], ["Si", 0.0195, 0.0454, 0.7706], ["Si", 0.4424, 0.9507, 0.6138], ["O", 0.1088, 0.977, 0.8023], ["O", 0.1476, 0.4571, 0.4783], ["O", 0.7718, 0.0181, 0.9445], ["O", 0.5335, 0.8807, 0.4881], ["O", 0.9461, 0.6997, 0.5448], ["Si", 0.4315, 0.8301, 0.5206], ["O", 0.5871, 0.3839, 0.6935], ["Si", 0.0202, 0.2351, 0.8907], ["Be", 0.0854, 0.9063, 0.6744], ["O", 0.9278, 0.1132, 0.8023], ["Be", 0.6302, 0.152, 0.6126], ["O", 0.1156, 0.6673, 0.4489], ["O", 0.7394, 0.2399, 0.8115], ["O", 0.8461, 0.9802, 0.6132], ["Be", 0.8258, 0.0136, 0.7241], ["O", 0.7401, 0.0527, 0.865], ["O", 0.7456, 0.7692, 0.6357], ["O", 0.7309, 0.5438, 0.6096], ["Be", 0.615, 0.4538, 0.7875], ["O", 0.3835, 0.8762, 0.9917], ["O", 0.5477, 0.2651, 0.617], ["O", 0.0967, 0.3329, 0.8668], ["O", 0.0341, 0.2444, 0.9432], ["O", 0.1683, 0.2199, 0.6157], ["Be", 0.9385, 0.3889, 0.7262], ["O", 0.0889, 0.7081, 0.6125], ["O", 0.423, 0.9246, 0.8117], ["O", 0.8722, 0.3781, 0.9833], ["Be", 0.5956, 0.3006, 0.9258], ["Si", 0.8613, 0.6397, 0.5093], ["O", 0.5748, 0.4354, 0.919], ["O", 0.959, 0.9487, 0.4695], ["Si", 0.079, 0.7416, 0.5619], ["Si", 0.5291, 0.7785, 0.9159], ["O", 0.4374, 0.3779, 0.8546], ["O", 0.5084, 0.4724, 0.4779], ["O", 0.3265, 0.0664, 0.7548], ["Be", 0.1236, 0.2358, 0.711], ["O", 0.0679, 0.3629, 0.7002], ["Si", 0.1471, 0.6626, 0.9402], ["O", 0.8207, 0.3582, 0.6979], ["O", 0.5729, 0.0136, 0.6272], ["Si", 0.8498, 0.2174, 0.7792], ["Be", 0.7735, 0.2318, 0.6954], ["O", 0.0605, 0.5931, 0.6804], ["Si", 0.2365, 0.3994, 0.5108], ["O", 0.4432, 0.0915, 0.4822]]}, "structure_after_r2scan": {"lattice_angstrom": [[11.106, 0.0, 0.0], [0.0, 11.106, 0.0], [0.0, 0.0, 32.039]], "sites_fractional": [["Si", 0.0176, 0.0118, 0.4305], ["Ge", 0.2248, 0.2178, 0.424], ["Si", 0.046, 0.5284, 0.4456], ["Ge", 0.2355, 0.7539, 0.4342], ["Si", 0.5238, 0.9958, 0.4495], ["Ge", 0.7253, 0.2102, 0.4377], ["Si", 0.5403, 0.5179, 0.4287], ["Ge", 0.7495, 0.7264, 0.4223], ["Si", 0.1111, 0.3806, 0.3928], ["Ge", 0.3924, 0.1066, 0.3922], ["Si", 0.1233, 0.8803, 0.3869], ["Ge", 0.3839, 0.6258, 0.3927], ["Si", 0.6241, 0.3613, 0.3906], ["Ge", 0.879, 0.125, 0.391], ["Si", 0.6171, 0.878, 0.3934], ["Ge", 0.902, 0.6104, 0.3884], ["Si", 0.9997, 0.2528, 0.347], ["Ge", 0.2517, 0.0028, 0.3456], ["Si", 0.004, 0.7495, 0.3453], ["Ge", 0.2458, 0.5003, 0.3489], ["Si", 0.4985, 0.2451, 0.3468], ["Ge", 0.7442, 0.9992, 0.3481], ["Si", 0.5029, 0.7528, 0.3474], ["Ge", 0.7514, 0.4954, 0.3476], ["Si", 0.1223, 0.125, 0.3033], ["Ge", 0.3778, 0.375, 0.3033], ["Si", 0.1223, 0.625, 0.3033], ["Ge", 0.3778, 0.875, 0.3033], ["Si", 0.6223, 0.125, 0.3033], ["Ge", 0.8778, 0.375, 0.3033], ["Si", 0.6223, 0.625, 0.3033], ["Ge", 0.8778, 0.875, 0.3033], ["Si", 0.0027, 0.0, 0.26], ["Ge", 0.2472, 0.25, 0.26], ["Si", 0.0027, 0.5, 0.26], ["Ge", 0.2472, 0.75, 0.26], ["Si", 0.5027, 0.0, 0.26], ["Ge", 0.7472, 0.25, 0.26], ["Si", 0.5027, 0.5, 0.26], ["Ge", 0.7472, 0.75, 0.26], ["Si", 0.1223, 0.375, 0.2167], ["Ge", 0.3778, 0.125, 0.2167], ["Si", 0.1223, 0.875, 0.2167], ["Ge", 0.3778, 0.625, 0.2167], ["Si", 0.6223, 0.375, 0.2167], ["Ge", 0.8778, 0.125, 0.2167], ["Si", 0.6223, 0.875, 0.2167], ["Ge", 0.8778, 0.625, 0.2167], ["Si", 0.0027, 0.25, 0.1733], ["Ge", 0.2472, 0.0, 0.1733], ["Si", 0.0027, 0.75, 0.1733], ["Ge", 0.2472, 0.5, 0.1733], ["Si", 0.5027, 0.25, 0.1733], ["Ge", 0.7472, 0.0, 0.1733], ["Si", 0.5027, 0.75, 0.1733], ["Ge", 0.7472, 0.5, 0.1733], ["Si", 0.1223, 0.125, 0.13], ["Ge", 0.3778, 0.375, 0.13], ["Si", 0.1223, 0.625, 0.13], ["Ge", 0.3778, 0.875, 0.13], ["Si", 0.6223, 0.125, 0.13], ["Ge", 0.8778, 0.375, 0.13], ["Si", 0.6223, 0.625, 0.13], ["Ge", 0.8778, 0.875, 0.13], ["Si", 0.0025, 0.0024, 0.0848], ["Ge", 0.242, 0.2505, 0.0851], ["Si", 0.0048, 0.4975, 0.0866], ["Ge", 0.247, 0.7484, 0.087], ["Si", 0.5032, 0.004, 0.0863], ["Ge", 0.75, 0.2452, 0.0841], ["Si", 0.5063, 0.5004, 0.0881], ["Ge", 0.7446, 0.75, 0.0879], ["Si", 0.1146, 0.3725, 0.0385], ["Ge", 0.3823, 0.1337, 0.0425], ["Si", 0.1162, 0.8663, 0.0431], ["Ge", 0.3842, 0.6256, 0.0454], ["Si", 0.6204, 0.3759, 0.0441], ["Ge", 0.8875, 0.1291, 0.0359], ["Si", 0.6289, 0.8815, 0.0436], ["Ge", 0.8721, 0.6192, 0.0476], ["Si", 0.9737, 0.2822, 0.9883], ["Ge", 0.2597, 0.9888, 0.0049], ["Si", 0.9742, 0.7496, 0.0038], ["Ge", 0.2721, 0.4819, 0.0037], ["Si", 0.4819, 0.2792, 0.0002], ["Ge", 0.7822, 0.9704, 0.9965], ["Si", 0.4851, 0.7762, 0.0066], ["Ge", 0.7611, 0.4879, 0.0014], ["O", 0.1029, 0.9992, 0.646], ["Si", 0.8224, 0.8637, 0.6472], ["O", 0.3326, 0.4765, 0.5276], ["O", 0.6972, 0.1208, 0.5675], ["Be", 0.1506, 0.3841, 0.8278], ["Be", 0.1531, 0.9132, 0.9248], ["O", 0.3804, 0.8062, 0.9058], ["O", 0.7845, 0.7286, 0.7442], ["Be", 0.5399, 0.2465, 0.6669], ["O", 0.7585, 0.2533, 0.4916], ["O", 0.5545, 0.4202, 0.5611], ["O", 0.0181, 0.6558, 0.9669], ["O", 0.4847, 0.6953, 0.8124], ["O", 0.5549, 0.2222, 0.9622], ["Si", 0.6966, 0.4631, 0.5636], ["O", 0.1687, 0.6196, 0.5494], ["O", 0.9255, 0.7828, 0.8102], ["Si", 0.4604, 0.3164, 0.5789], ["O", 0.149, 0.8891, 0.8767], ["O", 0.4016, 0.8206, 0.6373], ["O", 0.8888, 0.8531, 0.9844], ["O", 0.241, 0.0579, 0.5275], ["Si", 0.2045, 0.0975, 0.6403], ["Be", 0.5449, 0.3934, 0.8686], ["Be", 0.644, 0.0164, 0.6613], ["O", 0.6051, 0.4926, 0.8311], ["Si", 0.3957, 0.6748, 0.6411], ["O", 0.6042, 0.8813, 0.8996], ["Be", 0.1737, 0.5858, 0.6018], ["O", 0.1598, 0.626, 0.7486], ["O", 0.7381, 0.5531, 0.5265], ["Be", 0.6927, 0.4234, 0.7011], ["O", 0.8629, 0.2414, 0.8799], ["Si", 0.131, 0.0116, 0.8477], ["Si", 0.787, 0.2222, 0.539], ["O", 0.7155, 0.5676, 0.958], ["Si", 0.3418, 0.1451, 0.5102], ["O", 0.1549, 0.341, 0.5476], ["O", 0.8338, 0.8408, 0.885], ["O", 0.0479, 0.0925, 0.8779], ["O", 0.1346, 0.4512, 0.6199], ["O", 0.7821, 0.3447, 0.5655], ["O", 0.343, 0.7714, 0.7489], ["Be", 0.4927, 0.315, 0.7257], ["Si", 0.3742, 0.7825, 0.7984], ["Si", 0.785, 0.5896, 0.7349], ["O", 0.6456, 0.6141, 0.4388], ["O", 0.1209, 0.109, 0.4456], ["O", 0.4396, 0.1695, 0.8058], ["O", 0.2268, 0.167, 0.685], ["O", 0.1871, 0.7937, 0.9484], ["O", 0.6486, 0.0747, 0.4527], ["O", 0.6874, 0.4912, 0.7522], ["Be", 0.8597, 0.8743, 0.4927], ["O", 0.232, 0.5528, 0.9555], ["O", 0.6245, 0.2612, 0.88], ["Be", 0.8718, 0.8075, 0.7686], ["O", 0.2569, 0.0749, 0.8382], ["O", 0.9127, 0.3144, 0.7654], ["O", 0.9172, 0.5289, 0.7382], ["Si", 0.6781, 0.6237, 0.6423], ["Be", 0.3179, 0.8588, 0.945], ["O", 0.1531, 0.7952, 0.6914], ["O", 0.9075, 0.9307, 0.746], ["O", 0.951, 0.819, 0.6642], ["O", 0.4517, 0.1976, 0.7036], ["O", 0.4225, 0.2191, 0.544], ["O", 0.7961, 0.9154, 0.5318], ["Si", 0.196, 0.3367, 0.5958], ["Be", 0.6169, 0.5438, 0.9277], ["O", 0.2491, 0.3305, 0.7979], ["O", 0.2805, 0.8402, 0.4913], ["Be", 0.4402, 0.5413, 0.5064], ["O", 0.1132, 0.5228, 0.8227], ["O", 0.9127, 0.6138, 0.8673], ["O", 0.5645, 0.6488, 0.8905], ["O", 0.5337, 0.6294, 0.6435], ["Be", 0.3342, 0.1347, 0.7156], ["Be", 0.1749, 0.6182, 0.7978], ["O", 0.8151, 0.7412, 0.4785], ["O", 0.776, 0.1328, 0.7336], ["O", 0.28, 0.2649, 0.4836], ["Si", 0.5933, 0.6357, 0.8395], ["O", 0.3289, 0.0405, 0.6208], ["Si", 0.3891, 0.3097, 0.8086], ["Be", 0.0763, 0.4479, 0.665], ["Be", 0.0463, 0.7034, 0.6578], ["Si", 0.3519, 0.0551, 0.7996], ["O", 0.2394, 0.9977, 0.9483], ["O", 0.9302, 0.5272, 0.4789], ["O", 0.4204, 0.6758, 0.5242], ["O", 0.7328, 0.5688, 0.6854], ["O", 0.0482, 0.1121, 0.7323], ["O", 0.2505, 0.7264, 0.8209], ["O", 0.5375, 0.7311, 0.9618], ["Be", 0.1973, 0.7586, 0.8653], ["O", 0.3248, 0.6376, 0.6835], ["O", 0.4834, 0.3698, 0.7706], ["O", 0.3392, 0.3628, 0.6015], ["Si", 0.7368, 0.9436, 0.8983], ["Be", 0.3097, 0.6078, 0.5516], ["Si", 0.2454, 0.712, 0.7176], ["O", 0.1014, 0.8575, 0.5465], ["O", 0.1343, 0.6514, 0.8895], ["Si", 0.8159, 0.0175, 0.5644], ["Si", 0.7375, 0.1947, 0.8594], ["O", 0.9001, 0.1311, 0.5483], ["O", 0.7448, 0.9397, 0.6833], ["O", 0.3208, 0.6161, 0.6027], ["Be", 0.0424, 0.5728, 0.7261], ["O", 0.4227, 0.8935, 0.5595], ["O", 0.3749, 0.3705, 0.9857], ["Si", 0.8517, 0.7334, 0.8498], ["O", 0.6697, 0.1515, 0.6605], ["Be", 0.0405, 0.5738, 0.8602], ["O", 0.7146, 0.7075, 0.8317], ["Be", 0.1933, 0.93, 0.5217], ["Si", 0.0003, 0.0303, 0.7691], ["Si", 0.4263, 0.9375, 0.6084], ["O", 0.0895, 0.9653, 0.8017], ["O", 0.1477, 0.4545, 0.4746], ["O", 0.7584, 0.0073, 0.9433], ["O", 0.5155, 0.8716, 0.4814], ["O", 0.9371, 0.6797, 0.544], ["Si", 0.4152, 0.8223, 0.5138], ["O", 0.5727, 0.3668, 0.6906], ["Si", 0.0062, 0.2315, 0.8903], ["Be", 0.0741, 0.8949, 0.672], ["O", 0.9098, 0.1017, 0.8], ["Be", 0.6163, 0.1357, 0.6098], ["O", 0.1092, 0.6634, 0.4483], ["O", 0.7244, 0.2331, 0.8099], ["O", 0.836, 0.965, 0.611], ["Be", 0.8058, 0.999, 0.7228], ["O", 0.7307, 0.0495, 0.8639], ["O", 0.7371, 0.7542, 0.6332], ["O", 0.7188, 0.5316, 0.6069], ["Be", 0.5975, 0.444, 0.7852], ["O", 0.3797, 0.872, 0.99], ["O", 0.5292, 0.2434, 0.6154], ["O", 0.0838, 0.328, 0.8658], ["O", 0.021, 0.2391, 0.9423], ["O", 0.1555, 0.2069, 0.6115], ["Be", 0.9227, 0.3713, 0.7221], ["O", 0.0815, 0.696, 0.611], ["O", 0.4069, 0.9191, 0.8096], ["O", 0.866, 0.3769, 0.9815], ["Be", 0.5832, 0.2972, 0.9244], ["Si", 0.8553, 0.6225, 0.5068], ["O", 0.5568, 0.4306, 0.9164], ["O", 0.9517, 0.9423, 0.4676], ["Si", 0.0693, 0.7244, 0.56], ["Si", 0.5186, 0.7744, 0.9138], ["O", 0.4205, 0.3698, 0.8516], ["O", 0.4931, 0.4701, 0.4726], ["O", 0.3058, 0.056, 0.7526], ["Be", 0.1042, 0.2166, 0.7077], ["O", 0.0518, 0.3454, 0.6966], ["Si", 0.1422, 0.6561, 0.9403], ["O", 0.8046, 0.3413, 0.6943], ["O", 0.5591, 0.9953, 0.6223], ["Si", 0.8316, 0.2052, 0.777], ["Be", 0.7551, 0.2152, 0.6931], ["O", 0.053, 0.5792, 0.6788], ["Si", 0.2279, 0.3903, 0.5079], ["O", 0.4324, 0.08, 0.4792]]}, "definitions": "The barrier for holes is the channel's valence edge less the insulator's, and that for electrons is the insulator's conduction edge less the channel's. By our own rule, the glass's valence edge passes over one filled level for every 20 anions, which in oxides usually puts it 0.2 to 0.7 eV under the highest, and with nitrogen can put it further. Its conduction edge passes over up to as many empty levels that are spread over fewer than ten atoms.", "run_times": ["r²SCAN and HSE06 on the channel's crystal in our DFT code (8 atoms): 40 s on 16 vCPUs (AMD EPYC).", "melt, quench and vibrations of the glass with PET-MAD, 6 runs (130 atoms): 3,384 to 3,526 s each on 4 vCPUs (AMD EPYC).", "r²SCAN relaxation of the glass in our DFT code, 6 runs (130 atoms): 120 to 765 s each on 16 vCPUs (AMD EPYC, Intel Xeon).", "levels of the glass in our DFT code, once with HSE06 and twice with dielectric-dependent PBE0, 6 runs (130 atoms): 273 to 659 s each on 16 vCPUs (AMD EPYC, Intel Xeon).", "melt and quench of the insulator on the channel with PET-MAD, 10 runs (254 atoms): 1,217 to 1,879 s each on 16 vCPUs (AMD EPYC).", "r²SCAN relaxation of the stack in our DFT code, 10 runs (254 atoms): 165 to 442 s each on 16 vCPUs (AMD EPYC, Intel Xeon)."]}